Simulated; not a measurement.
{"formula": "AgZn2InS4", "space_group": "I-42m", "property": "doping limits", "method": {"name": "r²SCAN supercells of the charged native defects, at one k-point, corrected for their size, and set against HSE06's band edges", "program": "VASP 6.6.1, with our DFT code for the band edges and the permittivity, and pydefect 0.10.1 for the correction", "known_error": "Where two crystals' limits differed by 0.75 eV or more, the one with the lower value had reached the higher measured carrier density in 26 of 26 p-type pairs, mostly against three oxides, and 36 of 47 n-type ones, and in wide gaps the limits can be too hopeful by 0.7 eV or more."}, "notes": ["The limits are from vacancies of Ag, Zn, In and S; interstitial Ag, Zn, In and S; the antisites S on Ag, S on Zn, S on In, Ag on S, Zn on S, Zn on Ag, In on S, In on Ag, In on Zn, Ag on Zn, Ag on In and Zn on In. Net charges are in brackets, with any spin. With its electrons paired, each is taken at its usual charges, or, if it has none, at growing charges of both signs, up to one that is too great for it, and beyond 4 only as far as its ions' full charges lead. Unpaired electrons are tried where one of those states has a level for them. A listed state needn't be the defect's stable one anywhere in the gap, and at a high charge may include carriers that the host traps beside it. The supercell has 48 atoms, and its images lie 10.5 Å apart. There, at one mean-value k-point, away from Γ, VASP relaxed 82 defect structures with PBEsol, and then, with r²SCAN, each defect's best at each charge that it held. A relaxation stops, often at its first step in the second functional, once it is predicted to gain under 4 meV more in the first or 8 meV in the second, and that gain is counted. One that runs out of steps may have up to 50 meV left. The size correction (after Kumagai and Oba) uses a static permittivity of 9.1 to 9.3 by axis.", "A limit is the Fermi level at which the first of these native defects costs nothing, and says nothing of whether a dopant dissolves or is shallow.", "The remaining notes are on the crystal's structure and ground state.", "r²SCAN puts Cu's and Ag's filled d levels too high, so such a compound's gap is typically 0.6 to 1.1 eV too narrow, and can close."], "structure": {"cell": {"a": 5.588, "c": 11.236}, "sites": [["Ag", "2a", 0, 0, 0], ["Zn", "4d", 0, 0.5, 0.25], ["In", "2b", 0, 0, 0.5], ["S", "8i", 0.2455, 0.2455, 0.3637]], "relaxed_in": "r²SCAN", "starting_structure": "a calculated one, made by putting other elements into a structure from the Materials Project or the Crystallography Open Database and relaxing it with the learned potential PET-OMat"}, "values": {"host_band_gap_eV": 2.18, "p_type_limit_above_valence_band_eV": 0.64, "n_type_limit_below_conduction_band_eV": 0.35, "growth_for_these_limits": "the best for each doping"}, "ground_state": {"method": "r²SCAN", "program": "our DFT code", "energy_above_hull_meV_per_atom": 18, "magnetic_order": "none"}, "notes_on_the_results": {"notes": ["Aligned by the mean electrostatic potential, HSE06's valence-band top lies 0.46 eV below r²SCAN's, and its conduction-band bottom 0.20 eV above r²SCAN's, whose gap is 1.52 eV with the supercell's settings. The chemical potentials are bounded by the crystal's competing phases, calculated in our DFT code with r²SCAN at 0 K. Any lower form of its own formula is ignored. These energies put the crystal 18 meV per atom above its competing phases of other formulas, which is within the functional's error, so it is taken as level with them, which narrows the chemical potentials' range or fixes them.", "p-type limit: 0.64 eV, counted from the valence-band top into the gap. With the Fermi level there, In on Zn (+) costs nothing. This is with chemical potentials, counted from the elements at 0 K, of −0.17 eV for Ag, −1.93 eV for Zn, −2.06 eV for In and −0.04 eV for S, in equilibrium with solid ZnS from the Materials Project, solid AgInS₂ from the Materials Project, solid AgS₂ (structure by analogy) and solid Ag₂S from the Materials Project. The limit depends on how stable solid AgS₂ really is, for which only a predicted structure was used.", "In that growth, with the Fermi level at the valence-band top, the formation energies, in the order in which the donors would pin it, are −0.64 eV for In on Zn (+), −0.58 eV for Zn on Ag (+), −0.61 eV for In on Ag (2+), 0.64 eV for interstitial Zn (2+), 0.95 eV for the S vacancy (2+), 0.48 eV for interstitial Ag (+), 1.84 eV for interstitial In (3+), 2.04 eV for Ag on S (3+), 2.22 eV for S on In (3+), 1.57 eV for S on Ag (2+, spin 1/2), 1.61 eV for S on In (2+, spin 1/2), 1.70 eV for S on Zn (2+), 3.51 eV for Zn on S (4+), 2.69 eV for In on S (3+), 2.82 eV for S on Ag (3+), 2.15 eV for Ag on S (2+, spin 1/2), 2.22 eV for interstitial In (2+, spin 1/2), 3.72 eV for Zn on S (3+, spin 1/2), 1.31 eV for In on Ag (+, spin 1/2), 1.61 eV for S on Zn (+, spin 1/2), 3.23 eV for Zn on S (2+), 1.62 eV for S on Ag (+), 3.43 eV for In on S (2+, spin 1/2), 1.74 eV for Ag on S (+), 1.89 eV for S on In (+), 2.82 eV for the S vacancy (+, spin 1/2), 3.03 eV for interstitial In (+), 4.13 eV for In on S (+) and 4.25 eV for Zn on S (+, spin 1/2). Where a defect costs more at a greater charge, by these energies it never takes that charge with the Fermi level in the gap. In on Zn (+) has 4 S at 2.46 Å, where Zn had 4 S at 2.35 Å.", "n-type limit: 0.35 eV, counted from the conduction-band bottom into the gap. With the Fermi level there, Ag on Zn (−) costs nothing. This is with chemical potentials, counted from the elements at 0 K, of 0.00 eV for Ag, −1.28 eV for Zn, −0.93 eV for In and −0.69 eV for S, in equilibrium with elemental Ag, solid ZnS from the Materials Project, solid AgInS₂ from the Materials Project and solid AgIn₅S₈ from the Materials Project.", "In that growth, with the Fermi level at the conduction-band bottom, the formation energies, in the order in which the acceptors would pin it, are −0.35 eV for Ag on Zn (−), −0.34 eV for Zn on In (−), −0.31 eV for the Ag vacancy (−), −0.01 eV for the Zn vacancy (2−), 0.23 eV for Ag on In (2−), 1.34 eV for the In vacancy (3−), 1.68 eV for the In vacancy (2−, spin 1/2), 0.85 eV for Ag on In (−, spin 1/2), 2.17 eV for In on Zn (2−, spin 1/2), 1.12 eV for the Zn vacancy (−, spin 1/2), 2.42 eV for the S vacancy (2−), 1.32 eV for In on Zn (−), 3.01 eV for interstitial S (2−), 5.06 eV for Ag on S (3−), 7.53 eV for Zn on S (4−), 5.74 eV for In on S (3−), 3.92 eV for Ag on S (2−, spin 1/2), 6.14 eV for Zn on S (3−, spin 1/2), 2.15 eV for the S vacancy (−, spin 1/2), 4.83 eV for Zn on S (2−), 4.96 eV for In on S (2−, spin 1/2), 2.91 eV for Ag on S (−), 3.10 eV for interstitial S (−, spin 1/2), 4.02 eV for In on S (−) and 4.28 eV for Zn on S (−, spin 1/2). Where a defect costs more at a greater charge, by these energies it never takes that charge with the Fermi level in the gap. Ag on Zn (−) has 4 S at 2.53 Å, where Zn had 4 S at 2.35 Å.", "S on Zn (4+), S on Zn (3+), In on S (5+) and In on S (4+) are left out, since each doesn't hold that charge here, and takes electrons from the valence band or from distant atoms. Whether a defect holds a charge was tested only in PBEsol or r²SCAN, so a state that is left out might be held with the Fermi level between r²SCAN's band edge and HSE06's. A hole or an electron in a wide orbital that is made of a band's own states is taken to move with that band's edge from r²SCAN to HSE06. The formation energies above include that change, which is 0.93 eV for S on Ag (3+)."]}, "run_times": {"this_property": ["Our DFT code, r²SCAN single point (8 atoms, 75 k-points): 9 s on 4 vCPUs (AMD EPYC).", "Our DFT code, HSE06 single point (8 atoms, 75 k-points): 25 s on 16 vCPUs (AMD EPYC).", "Our DFT code, r²SCAN single point with band energies (8 atoms, 147 k-points, bands at 4 k-points): 10 s on 4 vCPUs (AMD EPYC).", "Our DFT code, r²SCAN DFPT Γ-point phonons, permittivity and Born charges with their ground state (8 atoms, 5×5×5 k-mesh, 7×7×7 k-mesh for the density and further k-points of its own for the field's response): 28 s on 16 vCPUs (AMD EPYC).", "pydefect, finite-size charge corrections, 137 runs: 1 to 4 s each on 4 vCPUs, summing to 5.4 min.", "Its runs, timed or not, include those on the perfect crystal, and any on an element, but not those behind its hull of competing phases."]}}